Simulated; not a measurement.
{"material": "amorphous Sb₃₄Ge₁₇Se₄₉", "nominal_atomic_percent": {"Ge": 17.0, "Sb": 34.0, "Se": 49.0}, "how_its_cells_were_made": "A learned potential (a NEP) cooled 6 melts of about 100 atoms (starting temperature 1200 K) at 0.7 K/ps, under 0.3 GPa, and another, PET-MAD, annealed them. VASP, in r²SCAN+rVV10 without spin, then relaxed each glass's atoms and volume at 0 K. The melts were cooled under a load, which was chosen to bring six trial glasses near their measured densities. So fast a quench leaves more disorder than a real glass has, and the composition may really crystallise or unmix.", "cell": "Number 5 of 6. One cell's values scatter about the glass's.", "atoms_in_the_cell": {"Ge": 17, "Sb": 34, "Se": 49}, "structure": {"method": "A learned potential's quench, last relaxed in r²SCAN+rVV10 by our DFT code.", "cubic_cell_side_angstrom": 14.396, "positions_angstrom": {"Ge": [[7.68, 7.21, 3.14], [7.32, 10.71, 2.06], [13.32, 4.36, 8.82], [8.71, 9.65, 12.45], [0.35, 7.79, 7.57], [3.38, 0.39, 8.29], [1.58, 5.61, 1.86], [6.66, 13.9, 0.55], [5.61, 1.86, 12.46], [9.1, 9.75, 0.61], [4.49, 5.32, 4.01], [6.59, 9.14, 11.07], [10.03, 2.25, 1.75], [1.66, 13.43, 0.74], [12.51, 1.04, 4.56], [5.65, 6.9, 10.34], [7.06, 0.77, 7.24]], "Sb": [[12.36, 3.22, 11.11], [0.0, 0.98, 12.18], [12.59, 11.37, 3.96], [3.24, 5.06, 7.59], [3.85, 11.87, 2.85], [9.7, 13.78, 12.39], [7.37, 3.54, 13.6], [13.1, 10.44, 12.54], [13.41, 0.37, 8.37], [6.3, 12.27, 5.55], [3.78, 11.22, 7.52], [12.55, 7.09, 6.03], [5.59, 0.66, 5.01], [13.38, 9.03, 9.91], [12.58, 13.26, 12.79], [12.55, 7.94, 1.88], [14.29, 12.13, 6.23], [14.09, 6.46, 12.84], [0.14, 2.76, 7.06], [12.43, 11.18, 8.34], [6.65, 7.88, 7.37], [13.45, 13.74, 1.31], [5.07, 5.29, 14.26], [3.68, 9.16, 13.48], [2.56, 14.11, 12.69], [3.5, 7.72, 4.55], [13.59, 2.05, 0.41], [10.83, 9.17, 7.05], [11.13, 5.64, 8.07], [5.24, 2.81, 9.95], [10.42, 3.09, 6.86], [8.73, 3.96, 4.69], [1.73, 9.79, 10.2], [9.8, 5.9, 12.86]], "Se": [[7.87, 12.6, 3.31], [2.67, 7.77, 2.11], [9.62, 11.44, 11.16], [2.28, 12.8, 8.94], [11.06, 2.03, 14.03], [7.63, 2.1, 1.38], [10.33, 10.53, 4.95], [12.01, 5.45, 14.14], [5.45, 11.33, 0.7], [11.36, 1.3, 9.69], [10.52, 4.3, 2.79], [10.39, 8.13, 11.63], [8.01, 2.67, 8.2], [5.33, 4.42, 6.01], [7.12, 9.97, 8.85], [4.56, 5.1, 11.47], [12.78, 3.33, 5.18], [2.95, 3.89, 2.86], [11.76, 14.11, 6.45], [1.8, 11.14, 1.5], [7.46, 6.05, 9.01], [4.16, 7.57, 8.43], [11.28, 10.47, 1.0], [3.31, 14.32, 2.31], [0.18, 0.4, 3.76], [1.72, 6.19, 5.77], [6.38, 5.3, 2.49], [2.39, 7.72, 11.65], [5.61, 0.03, 9.05], [13.9, 5.65, 2.81], [9.19, 7.43, 1.36], [13.94, 9.21, 3.71], [2.66, 2.17, 9.76], [3.22, 0.87, 5.97], [6.41, 9.11, 3.67], [0.71, 5.91, 9.23], [1.52, 4.93, 13.95], [9.01, 13.03, 0.36], [3.56, 1.98, 13.66], [6.38, 14.04, 12.41], [4.84, 10.65, 11.63], [9.94, 4.21, 10.91], [1.23, 11.23, 12.38], [8.86, 6.54, 5.1], [10.47, 0.52, 3.35], [5.94, 7.7, 13.84], [2.03, 10.66, 5.61], [8.34, 13.19, 6.9], [0.02, 8.45, 0.08]]}}, "density": {"method": "The volume that VASP's r²SCAN+rVV10 gave after the learned potential's quench.", "known_error": "It was about 4% under the measured density in 32 chalcogenide glasses and films.", "g_per_cm3": 5.15}, "thermal_conductivity": {"method": "Calculated by the harmonic theory of Allen and Feldman, in r²SCAN+rVV10 without spin, by our plane-wave PAW DFT code. That relaxed the cell's atoms again at its volume, to 0.003 eV/Å, and found its force constants by perturbation theory, at 300 eV and Γ. They were interpolated to 4×4×4 wavevectors. The long-ranged forces of the Born charges are left out in this cell, where the filled and empty levels at that k-point, which may be a defect's, lie within 0.5 eV, and the levels there are smeared by 0.05 eV. A mode's diffusivity sums its couplings to the others by the heat flux, and we gave that sum's delta function a Gaussian's standard deviation of 0.36 meV, which is four spacings of the lower half of the modes. The modes have Bose–Einstein statistics, and the structure is frozen at every temperature. Anharmonicity, the long free paths of sound waves, any electrons' heat and a film's interfaces are left out.", "known_error": "It usually reads low, and it failed its check on changes. For about 35 chalcogenide glasses and films at room temperature, it gave a median of about 0.75 of the measured value, and 0.6 to 1.15 for eight in ten. Most bulk selenides read about 0.7, as did Ge₂Sb₂Te₅, the best-measured film, while one laboratory's films and two Te-rich glasses mostly read high. It followed the changes among bulk Ge–Ga–Se glasses, but among like tellurides it did worse than assuming none. Other temperatures are unchecked, and many such glasses soften or crystallise below 600 K.", "at_300_k_w_per_m_k": 0.146, "along_x_y_and_z_at_300_k_w_per_m_k": [0.136, 0.143, 0.159], "by_temperature_w_per_m_k": {"100 K": 0.134, "150 K": 0.141, "200 K": 0.144, "250 K": 0.145, "300 K": 0.146, "400 K": 0.146, "500 K": 0.147, "600 K": 0.147}}, "run_times": ["r²SCAN+rVV10 relaxation, perturbation theory and Allen–Feldman sums in our DFT code (100 atoms): 974 s on 16 vCPUs (AMD EPYC)."]}